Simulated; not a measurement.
{"formula": "RbFeIrO6", "space_group": "C2", "property": "magnetic ground state among collinear orders", "method": {"name": "r²SCAN+U (U = 2.5 eV on Fe)", "program": "dft", "known_error": "On oxides and halides with a U in our tests, it told rightly whether a magnet has a net moment or is an antiferromagnet in 158 of 184, missed measured ordered moments by 0.3 μB on average, and gave an order to 10 of 11 that really have none. Its competing phases and elements may have used any of our builds. Put on one zero, their energies agreed within 0.13 meV per atom in nine of ten, but about one magnetic run in fifty ended in another state."}, "notes": ["The moments are spins alone, and a site's is that within a sphere whose radius is about 0.4 of its atom's shortest bond. That holds only a third to three quarters of a 4d or 5d ion's spin.", "A label such as O1 counts that element's sites, in the structure's order.", "The values with spin–orbit coupling rest on a further run, with no atom moved and the spins started along c. All the others leave it out.", "The magnetic orders were compared without spin–orbit coupling, which is strong on Ir, and can change which is lowest."], "caution": "Some of these results are doubtful; see the notes after them.", "structure": {"cell": {"a": 5.328, "b": 8.645, "c": 6.219, "beta": 92.78}, "sites": [["Rb", "2a", 0, 0, 0], ["Fe", "2b", 0, 0.6812, 0.5], ["Ir", "2b", 0, 0.3386, 0.5], ["O", "4c", 0.1034, 0.5183, 0.6707], ["O", "4c", 0.1849, 0.2209, 0.687], ["O", "4c", 0.1969, 0.8215, 0.6591]], "relaxed_in": "r²SCAN+U (U = 2.5 eV on Fe)", "starting_structure": "a calculated one from the Alexandria database"}, "values": {"magnetic_order": "ferrimagnetic", "kind_of_order_is_decided_in_this_method": false, "net_moment_μB_per_formula_unit": 2.0, "magnetisation_T": 0.16, "site_moments_μB": {"Fe": 3.19, "Ir": -0.6, "O1": -0.12, "O3": -0.1, "O2": -0.03}, "with_spin_orbit": {"sizes_of_spin_moments_μB": {"Fe": 3.19, "Ir": 0.57}, "net_spin_moment_μB_per_formula_unit": 2.09}, "without_it_on_the_same_k_points": {"sizes_of_spin_moments_μB": {"Fe": 3.19, "Ir": 0.6}, "net_spin_moment_μB_per_formula_unit": 2.0}, "list_of_orders_from_another_structure_or_filling": [{"order": "spins opposed in none of the Fe–Fe pairs at 5.08 Å and all at 6.22 Å", "energy_meV_per_magnetic_atom": -161}, {"order": "parallel spins on Fe with Ir opposed", "energy_meV_per_magnetic_atom": -160}, {"order": "spins opposed in all of the Fe–Fe pairs at 5.08 Å and none at 6.22 Å", "energy_meV_per_magnetic_atom": -94}, {"order": "spins opposed in all of the Fe–Fe pairs at 5.08 Å and all at 6.22 Å", "energy_meV_per_magnetic_atom": -67}, {"order": "parallel spins", "energy_meV_per_magnetic_atom": 0}]}, "ground_state": {"method": "r²SCAN+U", "program": "dft", "energy_above_hull_meV_per_atom": 100}, "notes_on_the_results": {"notes": ["By their coarse meshes of k-points, the list's energies can be several meV off.", "The runs in the list of orders had another structure, spin state or filling of the orbitals than the ground state, so their energies don't measure the coupling of its spins.", "The crystal's relaxation began in space group P312 with 9 atoms in the primitive cell, and didn't keep that symmetry.", "The magnetic order is undecided, since the lowest states are too close to rank with confidence. One of them has opposed spins and no net moment, and the values are for another. Spins are opposed in all of the Fe–Ir pairs at 2.96 Å and in all at 2.99 Å.", "No state is clearly lower than this one, of those found from 21 collinear starts. The list's distances and energies, per Fe or Ir atom, are from rougher runs with fewer k-points, on one structure close to the final one. With the two compared states relaxed and with the full k-points, the best other state lies 0.2 meV per Fe or Ir atom lower. That is so slight that the state that parallel spins led to is shown by convention. The list leaves out further states, from −57 up.", "The starting structure's symmetry leaves electrons in a partly filled degenerate level, so strains that split it were tried too, and led to this state.", "Parallel spins gain 182 meV per Fe or Ir atom on leaving the crystal's symmetry, under which the electrons share a degenerate level's orbitals equally. That comes from filling some of those orbitals rather than others, together with the distortion, and mostly from the filling if the atoms hardly move.", "The electrons with a U may settle in several states, and this is the lowest that a search found in this cell. A run that starts from free atoms' orbitals, with high parallel spins, ends instead in a metal. That lies 12 meV per atom above the lowest state that a search of the orbitals finds, with both on a starting guess that a learned potential had relaxed and DFT hadn't.", "The crystal has moments on Ir, which has no U, and in our tests on such compounds the gap in r²SCAN+U was typically a third of HSE06's."]}}